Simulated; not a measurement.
{"title": "A matched pair for the selective deposition of HfO₂: Hf(MeCp)₂Me(OMe), with no inhibitor, on Cu(111) and on Si₂N₂O", "precursor": "Hf(MeCp)₂Me(OMe) [methoxo(methyl)bis(methylcyclopentadienyl)hafnium]", "series": ["Selective deposition: each precursor, with no inhibitor, on two surfaces. The first is bare Cu(111), and the second is amorphous Si₂N₂O with 1.7 NH₂, 3.4 OH and 3.4 NH per nm²", "Selective deposition: Hf(MeCp)₂Me(OMe) [methoxo(methyl)bis(methylcyclopentadienyl)hafnium], with no inhibitor, on two surfaces. The first is bare Cu(111), and the second is each member in turn"], "method": "Plane-wave PAW DFT, on periodic slabs. Learned potentials quenched any glass and proposed the poses and paths, and r²SCAN+rVV10 refined the lowest, so it gives the structures, bond lengths and charges. The other functionals' energies are single points on those structures, with hybrids only where the slab has a gap. A lower pose or path may exist, and only a few sorts of first reaction were searched.", "known_errors": "Such calculations failed our test of whether they predict a measured selectivity. A kinetic rule, which we fixed beforehand, turned their energies into a call of growth on one surface, on the other, or with no selectivity. It was right for 22 of 50 published cases (44%), where always saying “no selectivity” is right for 25. Of the 25 selective cases it got 6 and had 3 backwards, and it called 9 of the other 25 selective. Where all the functionals agreed it was right for 19 of 38. On 24 further cases it got 11, as does that same guess. This tests the slabs, the energies and that rule together, and says nothing of any one energy's accuracy. The simpler comparisons of rates that are given here weren't tested themselves, and neither they nor the methods' agreement should be read as a forecast of whether or where a film grows. Each surface is one small, ideal patch, which is taken to stay as it is. A rate is that of the most reactive site that was found, however scarce, so a face with few such sites can seem as reactive as one with many. Steps, grain boundaries, dirt, later reactions, the precursor's decomposition in the gas and the growth of nuclei are left out, so a ratio of first steps' rates isn't a film's selectivity. This method's transition states missed our check against measurements: r²SCAN+rVV10 put 18 of 19, mostly of small molecules on silicon and metals, lower against the gas than experiments do, and was off by 0.38 eV on average (76% of their mean size, or 3.7 decades in a rate at 250 °C), and rev-vdW-DF2 by 0.30 eV (59%). A second check judged r²SCAN+rVV10's mean errors by pass marks that we fixed beforehand. Its measurements are mostly of small molecules, and its desorptions mostly of weakly bound ones, near 200 K. The 55 free-energy barriers to desorption from metals were 22% off, mostly too high, which passes, but is no better than guessing one value for all (rev-vdW-DF2 was 30% off, mostly too low, and misses). Without Au and Ag r²SCAN+rVV10's error is 32%, which would miss. The 31 on bare oxides and graphite were 18% off, which passes (rev-vdW-DF2 was 29% off, and misses). The 20 prefactors of desorption were 1.5 decades off, mostly too high, which only just passes, but is no better than guessing one value for all. The 16 free-energy barriers to a first reaction on metals were 26% off, mostly too low, which misses (rev-vdW-DF2 was 26% off, mostly too low, and misses). The 14 free-energy barriers to a layer's decomposition on metals were 51% off, mostly too high, which misses, and is no better than guessing one value for all (rev-vdW-DF2 was 50% off, and misses). The worst was four times too high, in a perfect layer that left its fragments no free site, and 3 more layers gave no value. The 10 chances that a precursor reacts at a collision were 4.2 decades off, too high in 8, which misses, and is no better than guessing one value for all (rev-vdW-DF2 was 4.0 decades off, too high in 8, and misses). About half of those references are our estimates from the dose that saturates a face, whereas the calculation is for its best site. The 12 chances that H₂ or CH₄ reacts at a collision with a metal were 1.6 decades off, too high in 12, which passes (rev-vdW-DF2 was 1.0 decades off, too high in 10, and passes). The 43 full layers' densities were 27% off, which misses. On metals the outcome was right for 42 of 43 molecules that react on heating, and 18 of 27 that leave whole, which misses. Another 5 of its slowest cases hadn't ended. No rate was checked for a precursor of Mo, Ru or Hf, on a native oxide, or for any precursor on a layer. The Si₂N₂O slab isn't in its lowest form. The values here count from the slab as it was prepared, unless they say otherwise.", "definitions": "Energies are electronic ones, in eV, with no zero-point term. A binding energy, a top and a reaction energy count from the surface and the molecule apart, and are negative where they lie lower. A reaction's top is its highest saddle, or what stands in for one, and its products may lie higher still. Its barrier is that top above the whole molecule's bound state, as it's given. No barrier was searched between that state and the gas or a path's start, so the desorption barrier is taken as the binding's size. A reaction's values are those of the site where its path was followed, and its product may lie lower at another. A table of the fastest reaction's rates takes each method's own fastest at each temperature. A star marks what is bound to the surface, and ·H a molecule or ligand that has taken up a hydrogen.", "rates": {"about": "Rates are by transition-state theory, from each named method's energies on r²SCAN+rVV10's structures, with a value for each temperature. The spread is the range of the methods' logarithms. rev-vdW-DF2 and optB88-vdW are close kin, so their agreement shows little. Gases are ideal, with their translation, rigid rotation, symmetry number and spin. Calculated vibrations are r²SCAN+rVV10's harmonic ones, of the whole molecule and of the surface's light atoms that it engages. A small imaginary one counts as real, and any under 50 cm⁻¹ is raised to that. Estimated vibrations come from a rule of ours, which turns a gas's rigid motions into soft vibrations and is fitted to calculated ones, so their prefactors are only typical ones. On 919 calculated states, most of them outside that fit, it misses the free energy's thermal part by 12% on average (about 13-fold in a rate at 280 °C), and by far more with bulky ligands, so it's shifted to match a like calculated state where there is one. Every site is taken to cover 0.2 nm², to match the calculated one, to ignore its neighbours and to trap each molecule that strikes it while it's empty. Desorption follows from that by detailed balance. “At once” marks a constant over kT/h, about 10¹³ s⁻¹, where this theory fails and no spread is given. A reaction's rate is how fast an unreacted site is converted for good, if that were its only reaction. A product can fall back until its by-product leaves, or until a further step uses it up, which is assumed to take a second. Only the time that a site spends unreacted is counted, so a rate can exceed that step's. An H atom that splits off an arriving molecule on a metal is assumed not to return. The rate includes the wait for a molecule, so it can't exceed the collisions, and methods that all reach that limit may still differ on the barrier. Tunnelling, other conformers and a weakly bound molecule's free gliding are left out, so the spread isn't the whole error. These are single steps on an ideal face, and not rates of growth.", "celsius": [150, 250, 350], "pressures_Pa": {"precursor": 10}}, "surfaces": {"Cu(111)": {"is": "bare Cu(111)", "work_function_eV": {"r²SCAN+rVV10": 4.94}}, "Si₂N₂O": {"is": "amorphous Si₂N₂O with 1.7 NH₂, 3.4 OH and 3.4 NH per nm²", "note": "This is one patch of 1.2 nm² of one glass, whose sites differ from each other and from other patches'. Its top has tetrahedra that share an edge, which may be unusually reactive.", "slab's_band_edges_from_the_vacuum_eV": {"r²SCAN+rVV10": {"highest_filled": -5.58, "lowest_empty": -1.13}, "HSE06-D3(BJ)": {"highest_filled": -6.24, "lowest_empty": -1.03}}}}, "precursor_on_the_clean_surfaces": {"Cu(111)": {"cell": "1.48 nm², 108 atoms before the gas, 3×3 k-points and 540 eV", "whole_molecule": {"held_by": "no bond or hydrogen bond, going by distances", "shortest_distances_Å": {"its H to the face's Cu": 1.98}, "bader_charge_of_the_bound_molecule_e": 0.03, "binding_energy_eV": {"r²SCAN+rVV10": -1.19, "rev-vdW-DF2": -0.87, "optB88-vdW": -1.08, "spread": "0.32 eV (27%)"}, "vibrations": "calculated", "desorption": {"log10_prefactor_per_second_at_250_C": 18.1, "log10_rate_constant_per_second": {"r²SCAN+rVV10": [4.6, 7.2, 9.0], "rev-vdW-DF2": [8.3, 10.2, 11.5], "optB88-vdW": [5.9, 8.3, 9.8], "spread": [3.7, 3.0, 2.5]}}}, "fastest_reaction_by_r²SCAN+rVV10_at_250_C": {"equation": "Hf(MeCp)₂Me(OMe) → C₁₄H₁₉HfO* + H*, by C–H scission", "doubts": ["Some of these results are doubtful; see the notes after them."], "sort": "scission of one of its C–H bonds", "lengths_at_its_top_Å": {"C–H, parting": 1.7}, "bader_charge_of_the_gas's_atoms_at_its_end_e": -0.62, "barrier_eV": {"r²SCAN+rVV10": 1.13, "rev-vdW-DF2": 1.34, "optB88-vdW": 1.42, "spread": "0.29 eV (26%)"}, "reaction_energy_eV": {"r²SCAN+rVV10": -1.23, "rev-vdW-DF2": -0.53, "optB88-vdW": -0.6, "spread": "0.70 eV (57%)"}, "vibrations": "calculated", "log10_prefactor_per_second_at_250_C": 10.9, "notes_on_the_results": {"doubts": ["By r²SCAN+rVV10 at 250 °C its H could return within a second, so its rate holds only if that H is carried off.", "Its reaction energy is that of a lower form of the product, to which no way was calculated."]}}, "log10_rate_of_the_fastest_reaction_per_site_per_second": {"r²SCAN+rVV10": [-1.3, -1.9, -2.1], "rev-vdW-DF2": [-7.6, -6.8, -6.2], "optB88-vdW": [-6.1, -5.6, -5.2], "spread": [6.3, 4.9, 4.1]}, "other_reactions": [{"equation": "Hf(MeCp)₂Me(OMe) → Hf(MeCp)₂(OMe)* + Me*", "doubts": ["Some of these results are doubtful; see the notes after them."], "r²SCAN+rVV10": {"reaction_energy_eV": -1.2}, "notes_on_the_results": {"doubts": ["Its top is a constrained structure, and no saddle.", "At 250 °C its product mostly falls back."]}}]}, "Si₂N₂O": {"cell": "1.18 nm², 115 atoms before the gas, 1×1 k-points and 540 eV", "whole_molecule": {"held_by": "1 hydrogen bond between its O and the face's H", "shortest_distances_Å": {"its O to the face's H": 1.97}, "bader_charge_of_the_bound_molecule_e": 0.02, "binding_energy_eV": {"r²SCAN+rVV10": -1.14, "rev-vdW-DF2": -1.04, "optB88-vdW": -1.38, "HSE06-D3(BJ)": -1.29, "ωB97M-V": -1.26, "spread": "0.34 eV (30%)"}, "vibrations": "calculated", "desorption": {"log10_prefactor_per_second_at_250_C": 18.8, "log10_rate_constant_per_second": {"r²SCAN+rVV10": [6.6, 9.0, 10.6], "rev-vdW-DF2": [7.8, 9.9, 11.3], "optB88-vdW": [3.7, 6.6, 8.6], "HSE06-D3(BJ)": [4.8, 7.5, 9.3], "ωB97M-V": [5.2, 7.8, 9.6], "spread": [4.1, 3.3, 2.7]}}}, "fastest_reaction_by_r²SCAN+rVV10_at_250_C": {"equation": "O–H* + Hf(MeCp)₂Me(OMe) → O–Hf(MeCp)₂Me* + MeOH", "sort": "exchange of its OMe with the face's O–H", "lengths_at_its_top_Å": {"O–H, parting": 1.22, "H–O, forming": 1.18, "Hf–O, forming": 2.62}, "barrier_eV": {"r²SCAN+rVV10": 0.62, "rev-vdW-DF2": 0.66, "optB88-vdW": 0.7, "HSE06-D3(BJ)": 0.68, "ωB97M-V": 0.7, "spread": "0.08 eV (13%)"}, "reaction_energy_with_the_by_product_in_the_gas_eV": {"r²SCAN+rVV10": -0.61, "rev-vdW-DF2": -0.51, "optB88-vdW": -0.75, "HSE06-D3(BJ)": -0.83, "ωB97M-V": -0.74, "spread": "0.32 eV (52%)"}, "desorption_barrier_of_the_by_product_eV": {"r²SCAN+rVV10": 0.14, "rev-vdW-DF2": 0.04, "optB88-vdW": 0.15, "HSE06-D3(BJ)": 0.0, "ωB97M-V": 0.18, "spread": "0.18 eV (129%)"}, "vibrations": "calculated", "log10_prefactor_per_second_at_250_C": 11.1}, "log10_rate_of_the_fastest_reaction_per_site_per_second": {"r²SCAN+rVV10": [2.1, 0.9, 0.2], "rev-vdW-DF2": [0.1, -0.7, -1.2], "optB88-vdW": [3.4, 2.5, 1.5], "HSE06-D3(BJ)": [3.1, 1.9, 1.0], "ωB97M-V": [2.5, 1.3, 0.5], "spread": [3.3, 3.2, 2.7]}, "other_reactions": [{"equation": "O–H* + Hf(MeCp)₂Me(OMe) → O–Hf(MeCp)₂(OMe)* + CH₄", "r²SCAN+rVV10": {"reaction_energy_with_the_by_product_in_the_gas_eV": -2.27, "the_same_with_the_product_settled_to_a_lower_form_which_the_rates_do_not_use_eV": -2.46}}, {"equation": "N–H* + Hf(MeCp)₂Me(OMe) → N–Hf(MeCp)₂Me* + MeOH", "r²SCAN+rVV10": {"reaction_energy_with_the_by_product_in_the_gas_eV": 0.28}}]}}, "comparison": {"about": "These are calculated steps on ideal slabs, and no forecast of whether or where a film grows, even where the methods agree. A rule that we built on such steps called 22 of 50 published cases of selective deposition rightly (44%), where always saying “no selectivity” gets 25. What follows comes from the same states as the rates above. The precursor's uptake is how often an empty site gains it for at least a second. Where the bound molecule stays that long, every collision is assumed to count, less any that a calculated saddle before that state turns back. Otherwise it's the collisions times the chance of its likeliest reaction that leaves its central atom there. It has a range where a product can fall back or carry that atom off, or where the whole molecule, if it ignored its neighbours, would fill most sites but leaves within a second, as the further step that uses that state up takes a second or no time. Where r²SCAN+rVV10 has a by-product leave within that second, its calculated exit is the further step, and gives no range.", "log10_of_the_precursor's_uptake_on_Cu(111)_over_that_on_Si₂N₂O": {"r²SCAN+rVV10": ["-3.2 to 2.0", "-2.8 to 2.2", "-2.2 to 2.0"], "rev-vdW-DF2": ["-7.7 to 0.6", "-6.1 to 0.6", "-5.0 to 0.6"], "optB88-vdW": ["-9.9 to -1.7", "-8.1 to -1.5", "-6.8 to -1.2"], "spread": [6.7, 5.3, 4.6]}, "at_250_C": "By r²SCAN+rVV10, on Cu(111) the precursor is taken up by reacting (Hf(MeCp)₂Me(OMe) → C₁₄H₁₉HfO* + H*, by C–H scission), at about 10^-2 s⁻¹, or at very roughly 10^3 s⁻¹ if the product of another path (Hf(MeCp)₂Me(OMe) → Hf(MeCp)₂(OMe)* + Me*), which can fall back, is used up at once. On Cu(111) that holds only if the H that it loses doesn't return. On Si₂N₂O the precursor is taken up by reacting (O–H* + Hf(MeCp)₂Me(OMe) → O–Hf(MeCp)₂Me* + MeOH), at about 10^1 s⁻¹. Its calculated uptake is left undecided between the two by r²SCAN+rVV10 and rev-vdW-DF2, but at least tenfold faster on Si₂N₂O by optB88-vdW."}}